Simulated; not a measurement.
{"series": "Ions by the loss of Cl from WH₃₋ₙClₙ, in the gas", "what_changes": "the number of H ligands that Cl replaces, n", "about": "These values are gathered from the members' own records, and the series may have further members that aren't given here. A pair of members is compared in the methods that have both. The methods disagree on it if two put it in opposite orders, each by more than any stated margin, and it's otherwise too close to tell if one is within that margin. Signs are counted likewise. A percentage is null where the mean size is within the margin. Agreement between methods doesn't show that they're right.", "quantities": [{"quantity": "the threshold at 0 K of dissociative attachment, with the electron on what is lost, in eV", "methods_and_checks": ["A threshold is the least energy that an electron has to bring for the parts at rest, with no barrier or resonance calculated, and a negative one means that the step gives out energy. Single points in PySCF, in a triple-zeta basis with diffuse functions (quadruple zeta for CCSD(T)), on ωB97X-D3(BJ) structures, with a shared spin–orbit shift and, unless the value is vertical, zero-point energy. A member may never have been made. Each ion has the lowest form that any start reached. Other isomers weren't searched for, and may lie lower. Thresholds of attachment aren't checked against measurements."], "members": [{"member": "e⁻ + WH2Cl → WH2 + Cl⁻", "ωB97M-V": 0.93, "PBE0-D3(BJ)": 0.9, "r²SCAN-D4": 0.94, "B2GP-PLYP-D3(BJ)": 1.02, "CCSD(T)": 0.89}, {"member": "e⁻ + WHCl2 → WHCl + Cl⁻", "ωB97M-V": 0.94, "PBE0-D3(BJ)": 0.96, "r²SCAN-D4": 0.98, "B2GP-PLYP-D3(BJ)": 1.06, "CCSD(T)": 0.95}, {"member": "e⁻ + WCl3 → WCl2 + Cl⁻", "note": "The triplet of WCl2 lies too close to its quintet to be sure of its spin.", "ωB97M-V": 0.87, "PBE0-D3(BJ)": 0.92, "r²SCAN-D4": 0.95, "B2GP-PLYP-D3(BJ)": 0.99, "CCSD(T)": 0.85}], "agreement": {"margin": 0.05, "all methods": {"on_each_member's_sign": {"agree": 3, "disagree": 0}, "on_each_pair's_order": {"agree": 0, "disagree": 0, "too_close_to_tell": 3}}, "PBE0-D3(BJ) against ωB97M-V": {"on_each_member's_sign": {"agree": 3, "disagree": 0}, "on_each_pair's_order": {"agree": 0, "disagree": 0, "too_close_to_tell": 3}, "mean_difference": 0.0133, "mean_absolute_difference_as_percent_of_the_mean_size": 3.6, "mean_absolute_difference_in_changes_between_members_as_percent_of_their_mean_size": null}, "r²SCAN-D4 against ωB97M-V": {"on_each_member's_sign": {"agree": 3, "disagree": 0}, "on_each_pair's_order": {"agree": 0, "disagree": 0, "too_close_to_tell": 3}, "mean_difference": 0.0433, "mean_absolute_difference_as_percent_of_the_mean_size": 4.7, "mean_absolute_difference_in_changes_between_members_as_percent_of_their_mean_size": null}, "B2GP-PLYP-D3(BJ) against ωB97M-V": {"on_each_member's_sign": {"agree": 3, "disagree": 0}, "on_each_pair's_order": {"agree": 1, "disagree": 0, "too_close_to_tell": 2}, "mean_difference": 0.11, "mean_absolute_difference_as_percent_of_the_mean_size": 12.0, "mean_absolute_difference_in_changes_between_members_as_percent_of_their_mean_size": null}, "CCSD(T) against ωB97M-V": {"on_each_member's_sign": {"agree": 3, "disagree": 0}, "on_each_pair's_order": {"agree": 1, "disagree": 0, "too_close_to_tell": 2}, "mean_difference": -0.0167, "mean_absolute_difference_as_percent_of_the_mean_size": 2.6, "mean_absolute_difference_in_changes_between_members_as_percent_of_their_mean_size": null}}}, {"quantity": "the threshold at 0 K of dissociative ionisation, in eV", "methods_and_checks": ["A threshold is the least energy that an electron has to bring for the parts at rest, with no barrier or resonance calculated, and a negative one means that the step gives out energy. Single points in PySCF, in a triple-zeta basis with diffuse functions (quadruple zeta for CCSD(T)), on ωB97X-D3(BJ) structures, with a shared spin–orbit shift and, unless the value is vertical, zero-point energy. A member may never have been made. Each ion has the lowest form that any start reached. Other isomers weren't searched for, and may lie lower. The check that follows covers only the members that are marked as within it. On 16 measured thresholds of dissociative ionisation (of halomethanes, three hydrides and three carbonyls), ωB97M-V is off by a mean of 0.25 eV (2.1%), which passes the limit of 3% that was set beforehand, as do its trends."], "members": [{"member": "e⁻ + WH2Cl → WH2⁺ (rearranged) + Cl + 2 e⁻", "note": "WH2⁺ has 1 new H–H contact at a bonding distance (0.80 Å). So this value isn't comparable with an intact ion's.", "ωB97M-V": 12.82, "PBE0-D3(BJ)": 12.76, "r²SCAN-D4": 12.94, "B2GP-PLYP-D3(BJ)": 12.79, "CCSD(T)": 12.61}, {"member": "e⁻ + WHCl2 → WHCl⁺ + Cl + 2 e⁻", "ωB97M-V": 12.7, "PBE0-D3(BJ)": 12.7, "r²SCAN-D4": 12.73, "B2GP-PLYP-D3(BJ)": 12.68, "CCSD(T)": 12.65}, {"member": "e⁻ + WCl3 → WCl2⁺ + Cl + 2 e⁻", "ωB97M-V": 12.5, "PBE0-D3(BJ)": 12.45, "r²SCAN-D4": 12.44, "B2GP-PLYP-D3(BJ)": 12.41, "CCSD(T)": 12.35}], "agreement": {"margin": 0.05, "all methods": {"on_each_member's_sign": {"agree": 3, "disagree": 0}, "on_each_pair's_order": {"agree": 2, "disagree": 0, "too_close_to_tell": 1}}, "PBE0-D3(BJ) against ωB97M-V": {"on_each_member's_sign": {"agree": 3, "disagree": 0}, "on_each_pair's_order": {"agree": 3, "disagree": 0}, "mean_difference": -0.0367, "mean_absolute_difference_as_percent_of_the_mean_size": 0.3, "mean_absolute_difference_in_changes_between_members_as_percent_of_their_mean_size": 18.8}, "r²SCAN-D4 against ωB97M-V": {"on_each_member's_sign": {"agree": 3, "disagree": 0}, "on_each_pair's_order": {"agree": 3, "disagree": 0}, "mean_difference": 0.03, "mean_absolute_difference_as_percent_of_the_mean_size": 0.6, "mean_absolute_difference_in_changes_between_members_as_percent_of_their_mean_size": 56.2}, "B2GP-PLYP-D3(BJ) against ωB97M-V": {"on_each_member's_sign": {"agree": 3, "disagree": 0}, "on_each_pair's_order": {"agree": 3, "disagree": 0}, "mean_difference": -0.0467, "mean_absolute_difference_as_percent_of_the_mean_size": 0.4, "mean_absolute_difference_in_changes_between_members_as_percent_of_their_mean_size": 21.9}, "CCSD(T) against ωB97M-V": {"on_each_member's_sign": {"agree": 3, "disagree": 0}, "on_each_pair's_order": {"agree": 2, "disagree": 0, "too_close_to_tell": 1}, "mean_difference": -0.137, "mean_absolute_difference_as_percent_of_the_mean_size": 1.1, "mean_absolute_difference_in_changes_between_members_as_percent_of_their_mean_size": 50.0}}}, {"quantity": "the threshold at 0 K of dissociative attachment, with the electron on what remains, in eV", "methods_and_checks": ["A threshold is the least energy that an electron has to bring for the parts at rest, with no barrier or resonance calculated, and a negative one means that the step gives out energy. Single points in PySCF, in a triple-zeta basis with diffuse functions (quadruple zeta for CCSD(T)), on ωB97X-D3(BJ) structures, with a shared spin–orbit shift and, unless the value is vertical, zero-point energy. A member may never have been made. Each ion has the lowest form that any start reached. Other isomers weren't searched for, and may lie lower. Thresholds of attachment aren't checked against measurements."], "members": [{"member": "e⁻ + WH2Cl → WH2⁻ + Cl", "ωB97M-V": 3.78, "PBE0-D3(BJ)": 3.67, "r²SCAN-D4": 3.79, "B2GP-PLYP-D3(BJ)": 3.89, "CCSD(T)": 3.61}, {"member": "e⁻ + WHCl2 → WHCl⁻ + Cl", "ωB97M-V": 3.17, "PBE0-D3(BJ)": 3.06, "r²SCAN-D4": 3.16, "B2GP-PLYP-D3(BJ)": 3.24, "CCSD(T)": 3.01}, {"member": "e⁻ + WCl3 → WCl2⁻ + Cl", "note": "The methods disagree on the spin of WCl2⁻: the sextet is lower in PBE0-D3(BJ) and r²SCAN-D4, by up to 0.41 eV. The relaxed WCl2⁻ is taken as the quartet in every method.", "ωB97M-V": 2.31, "PBE0-D3(BJ)": 2.66, "r²SCAN-D4": 2.87, "B2GP-PLYP-D3(BJ)": 2.47, "CCSD(T)": 2.31}], "agreement": {"margin": 0.05, "all methods": {"on_each_member's_sign": {"agree": 3, "disagree": 0}, "on_each_pair's_order": {"agree": 3, "disagree": 0}}, "PBE0-D3(BJ) against ωB97M-V": {"on_each_member's_sign": {"agree": 3, "disagree": 0}, "on_each_pair's_order": {"agree": 3, "disagree": 0}, "mean_difference": 0.0433, "mean_absolute_difference_as_percent_of_the_mean_size": 6.2, "mean_absolute_difference_in_changes_between_members_as_percent_of_their_mean_size": 31.3}, "r²SCAN-D4 against ωB97M-V": {"on_each_member's_sign": {"agree": 3, "disagree": 0}, "on_each_pair's_order": {"agree": 3, "disagree": 0}, "mean_difference": 0.187, "mean_absolute_difference_as_percent_of_the_mean_size": 6.3, "mean_absolute_difference_in_changes_between_members_as_percent_of_their_mean_size": 38.8}, "B2GP-PLYP-D3(BJ) against ωB97M-V": {"on_each_member's_sign": {"agree": 3, "disagree": 0}, "on_each_pair's_order": {"agree": 3, "disagree": 0}, "mean_difference": 0.113, "mean_absolute_difference_as_percent_of_the_mean_size": 3.7, "mean_absolute_difference_in_changes_between_members_as_percent_of_their_mean_size": 6.1}, "CCSD(T) against ωB97M-V": {"on_each_member's_sign": {"agree": 3, "disagree": 0}, "on_each_pair's_order": {"agree": 3, "disagree": 0}, "mean_difference": -0.11, "mean_absolute_difference_as_percent_of_the_mean_size": 3.6, "mean_absolute_difference_in_changes_between_members_as_percent_of_their_mean_size": 11.6}}}]}